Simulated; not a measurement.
{"formula": "CaRhIn", "space_group": "P-62m", "property": "electric field gradients and quadrupole couplings", "method": {"name": "r²SCAN", "program": "dft", "known_error": "In our tests on 74 crystals, 83 quadrupole couplings of various elements lay typically 10% from the measured ones, and within 25% four times in five, though small ones can be far off."}, "notes": ["The gradients are for atoms at rest. Vzz is the tensor's principal value of largest size. A coupling is the size of eQVzz/h, for the isotope's tabulated quadrupole moment Q (Stone, IAEA, INDC(NDS)-0833, 2021). A site's number counts its element's sites in the structure's order.", "Spin–orbit coupling is left out, which can move the gradients at and beside In. In our tests it moved some heavy elements' by next to nothing, and Bi's in Bi₂Se₃ by over half."], "caution": "Some of these results are doubtful; see the notes after them.", "structure": {"cell": {"a": 7.232, "c": 4.287}, "sites": [["Ca", "3f", 0.4127, 0, 0], ["Rh", "1a", 0, 0, 0], ["Rh", "2d", "1/3", "2/3", 0.5], ["In", "3g", 0.7483, 0, 0.5]], "relaxed_in": "r²SCAN", "starting_structure": "a calculated one from the Open Quantum Materials Database"}, "values": {"sites": {"Ca": {"Vzz_1e21_V_per_m2": -1.06, "asymmetry": 0.15, "isotope": "43Ca", "quadrupole_coupling_size_MHz": 1.05, "highest_NQR_line_MHz": 0.224}, "Rh1": {"Vzz_1e21_V_per_m2": null}, "Rh2": {"Vzz_1e21_V_per_m2": 3.63, "asymmetry": 0.0}, "In": {"Vzz_1e21_V_per_m2": -2.14, "asymmetry": 0.28, "Vzz_axis": "at right angles to c", "isotope": "115In", "quadrupole_coupling_size_MHz": 39.9, "highest_NQR_line_MHz": 6.61}}}, "ground_state": {"method": "r²SCAN", "program": "dft", "energy_above_hull_meV_per_atom": 27, "magnetic_order": "none"}, "notes_on_the_results": {"notes": ["In 10²¹ V/m², Vzz comes out as −0.34 (asymmetry 0.00) at Rh1. That isn't given as a value, since it changes much with the k-points.", "At In, a coarser mesh of k-points changes the gradient by 5%.", "By Löwdin's projections, In's p orbital along the axis of Vzz holds 0.70 electrons, and the two across it 0.73 each on average. These counts move charge from anions to cations, so they compare only between sites with like neighbours, and to about 0.03 electron. In our tests an imbalance of under 0.2 electron followed the gradient poorly.", "At Ca and Rh2, a coarser mesh of k-points may change the gradient by up to a quarter, or by 0.04 × 10²¹ V/m² where it is small.", "The remaining notes are on the crystal's structure and ground state.", "The crystal lies 27 meV per atom above another structure of this formula, one from the Materials Project in space group Pnma."]}, "run_times": {"this_property": ["r²SCAN single point with electric field gradients (9 atoms, 2,736 k-points): 38 s on 16 vCPUs (Intel Xeon).", "r²SCAN single point with electric field gradients (9 atoms, 1,215 k-points): 38 s on 4 vCPUs (Intel Xeon).", "r²SCAN single point (9 atoms, 588 k-points): 58 s on 4 vCPUs (Intel Xeon).", "Together these used 17 vCPU-minutes."]}}